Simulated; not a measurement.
{"formula": "LaAsO4", "space_group": "I4_1/a", "property": "point defect", "of": {"defect": "interstitial La"}, "method": {"name": "r²SCAN supercell at one k-point, searched from several starting structures in PBEsol, corrected for its size, and set against HSE06's band edges", "program": "VASP 6.6.1, with our DFT code for the band edges and the permittivity, and pydefect 0.10.1 for the correction"}, "notes": ["Charges from +4 to −3 were calculated, in a supercell of 60 atoms whose images lie 10.1 Å apart. There, at one mean-value k-point, away from Γ, VASP relaxed 21 defect structures with PBEsol, and then, with r²SCAN, the best at each charge that the defect held. A relaxation stops, often at its first step in the second functional, once it is predicted to gain under 4 meV more in the first or 8 meV in the second, and that gain is counted. One that runs out of steps may have up to 50 meV left. The size correction (after Kumagai and Oba) uses a static permittivity of 12.6 to 15.5 by axis.", "Each charge's spin was chosen at a k-point that splits degenerate levels, and in PBEsol unless another came close there, so a higher one may be the true one. Only its likeliest places were calculated, so a lower one may have been missed. Only the nearest neighbours are listed, so longer bonds may be left out.", "The remaining notes are on the crystal's structure and ground state.", "A real form can lie above another if it is made at high pressure or temperature. DFT can also misrank two forms, as r²SCAN puts rutile above anatase, and hcp Co above bcc.", "The gap in r²SCAN is typically 20 to 30% too narrow, by our tests."], "caution": "Some of these results are doubtful; see the notes after them.", "values": {"stable_charges": null, "transition_levels": null, "formation_energy_with_fermi_level_at_valence_band_top_eV": null, "formation_energy_with_fermi_level_in_mid_gap_eV": null}, "structure": {"origin_choice": 2, "cell": {"a": 5.189, "c": 11.881}, "sites": [["La", "4a", 0, 0.25, 0.125], ["As", "4b", 0, 0.25, 0.625], ["O", "16f", 0.129, 0.0061, 0.7014]], "relaxed_in": "r²SCAN", "starting_structure": "a calculated one from the Materials Project"}, "ground_state": {"method": "r²SCAN", "program": "our DFT code", "energy_above_hull_meV_per_atom": 8, "magnetic_order": "none"}, "notes_on_the_results": {"notes": ["The band edges are HSE06's, by our DFT code, 6.3 eV apart. Aligned by the mean electrostatic potential, HSE06's valence-band top lies 0.80 eV below r²SCAN's, and its conduction-band bottom 0.52 eV above r²SCAN's, whose gap is 4.96 eV with the supercell's settings. Unless it is said below, a deep level stays put while those edges move, so its depth changes by that edge's shift.", "The defect's levels aren't settled, since at a charge of −3 the whole cell rearranged. Started from the same rearrangement, the perfect supercell gains nothing that matters in PBEsol, so the rearrangement is the defect's own, and reaches too far for this cell.", "The study goes on without counting those runs of the defect, so none of the numbers below is settled. That leaves no calculated state at a charge of −3, though one there may be stable. It may lie far lower, so any formation energy below may be far too high, and any charge beyond those that were calculated is a guess. As the Fermi level rises through the gap, the defect's charge goes from +4 to +3, then +1, then 0, then −1, then −2. (+4/+3) lies 0.86 eV above the valence-band top and 5.42 eV below the conduction-band bottom. (+3/+1) lies 2.25 eV above the valence-band top and 4.02 eV below the conduction-band bottom. It takes more than one electron at once (negative U), and there the charge +2 lies 0.24 eV higher. (+1/0) lies 4.37 eV above the valence-band top and 1.90 eV below the conduction-band bottom. (0/−1) lies 4.41 eV above the valence-band top and 1.87 eV below the conduction-band bottom. (−1/−2) lies 4.61 eV above the valence-band top and 1.66 eV below the conduction-band bottom.", "At a charge of +3, it has 4 O at 2.13 to 2.39 Å, and one As atom has moved 1.3 Å away from it. At a charge of +4, with one unpaired electron and 86% of the atoms' spin on two O, it has 5 O at 2.19 to 2.60 Å, and one As atom has moved 1.3 Å away from it. At a charge of +1, it has 6 O at 2.18 to 2.55 Å, and one As atom has moved 1.7 Å away from it. At a charge of 0, with one unpaired electron and 79% of the atoms' spin on one As and two O, it has 7 O at 2.20 to 2.62 Å, and one As atom has moved 1.7 Å away from it. At a charge of −1, it has 5 O at 2.23 to 2.55 Å, and one As atom has moved 1.0 Å away from it.", "Formation energy, not settled: 5.49 eV with the Fermi level in mid-gap (−3.01 eV at the valence-band top and 3.19 eV at the conduction-band bottom), under the conditions of growth that favour the defect most, with a chemical potential, counted from the element at 0 K, of −5.97 eV for La, in equilibrium with solid La₃O₃(AsO₄) (structure by analogy) and solid LaAsO₃ from the Materials Project. Under the conditions that favour it least, it costs 3.71 eV more. Where the energy is below zero, the defect would form until it had moved the Fermi level.", "At a charge of +3 the defect can capture an electron from the conduction-band bottom, which frees 3.78 eV. Its luminescence isn't settled, since its levels aren't, so these numbers are only for information. The atoms then rearrange, by 57.4 amu^½ Å in mass-weighted distance, and give 2.71 eV to phonons, so the emission peaks at 1.07 eV. Of that relaxation, 0.23 eV is the correction for the cell's size, mostly for the ions' polarisation beyond it. The motion and its forces are only those within the cell. An atom moves by 1.5 Å or more, so that distance is too long if a like site lies nearer. By the forces that set off that motion, the phonons' mean energy is 17 meV, and so the Huang–Rhys factor is 156. That makes the band 0.51 eV wide at half its height in the cold, and 0.90 eV at 300 K. The two states' parabolas cross 0.11 eV up, which is the classical barrier to capture without light. Any error in HSE06's gap passes into these energies. This capture is at the level (+3/+2), 2.49 eV above the valence-band top and 3.78 eV below the conduction-band bottom. That isn't among the levels above, since the state at a charge of +2 misses being stable by 0.24 eV where it comes nearest. In that state, with one unpaired electron and 62% of the atoms' spin on one As and two O, it has 6 O at 2.18 to 2.61 Å, and one As atom has moved 1.8 Å away from it.", "At a charge of −3 at least one starting structure didn't settle, or rearranged the whole cell, and is left out. Where La has a partly filled d or f shell, its levels are less sure, since r²SCAN misplaces such a shell. Much of the conduction-band bottom lies on La, whose 4f levels r²SCAN misplaces, so the defect's levels are less sure than usual.", "These further numbers aren't settled. A state at a charge of −3 isn't counted, since the whole cell rearranged. If it is counted, then by r²SCAN's own states, at +4, +3, +2, +1, 0, −1, −2 and −3, (−2/−3) lies 1.20 eV below the conduction-band bottom.", "The remaining notes are on the crystal's structure and ground state.", "The crystal lies 8 meV per atom above another structure of this formula, one from the Materials Project in space group P2_1/c."], "on_the_method": {"known_error": "This sort of defect wasn't checked systematically, but donors' levels deeper than 0.1 eV were 0.4 eV from measured ones on average, and anion vacancies' 0.6 eV; formation energies were 0.5 eV off for Schottky and Frenkel pairs, nearly all in halides, and a like calculation of neutral oxygen vacancies was 0.8 eV off."}}, "run_times": {"this_property": ["Our DFT code, r²SCAN single point (12 atoms, 75 k-points): 8 s on 4 vCPUs (Intel Xeon).", "Our DFT code, HSE06 single point with band energies (12 atoms, 32 k-points, bands at 4 k-points): 36 s on 16 vCPUs (Intel Xeon).", "Our DFT code, r²SCAN single point with band energies (12 atoms, 128 k-points, bands at 4 k-points): 7 s on 4 vCPUs (Intel Xeon).", "Our DFT code, r²SCAN DFPT Γ-point phonons, permittivity and Born charges with their ground state (12 atoms, 75 k-points, further k-points of its own for the field's response): 13 s on 16 vCPUs (AMD EPYC).", "pydefect, finite-size charge corrections, 27 runs: 2 to 4 s each on 4 vCPUs (AMD EPYC), summing to 66 s.", "Its runs, timed or not, include those on the perfect crystal, and any on an element, but not those behind its hull of competing phases."]}}